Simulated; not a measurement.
{"material": "rutile TiO₂ with 1 Sr for Ti and 1 O vacancy in 16 formula units, in the lowest arrangement found, stress-free", "wanted": "its energy against competing phases", "series": ["rutile TiO₂ with 1 M for Ti and 1 O vacancy in 16 formula units, in the lowest arrangement found, stress-free: M changes", "rutile TiO₂ with n times 1 Sr for Ti and 1 O vacancy, in the lowest arrangement found, stress-free: the share changes", "rutile TiO₂ with 1 Sr for Ti in 16 formula units, made neutral, in the lowest arrangement found, stress-free: what makes it neutral changes"], "method": "Plane-wave PAW DFT in VASP 6.6.1 (a patched build, r10), at 0 K and without spin, in a neutral periodic cell, Ti₁₅SrO₃₁. It has a cutoff of 600 eV, mostly the GW potentials, a correction for Pulay stress, and 8 k-points, moved a quarter of a step off Γ. The learned potential PET-MAD relaxed all 8 distinct arrangements of the added and missing atoms. It then searched for distortions from 178 shaken starts, and PBEsol relaxed its lowest 2 minima and went on from the lowest. The arrangements had two searches, of which the second and longer favoured symmetric ones, and replaced the first only if PBEsol put it 3 meV per formula unit lower. Each functional relaxed the atoms and the lattice itself, and went on downhill wherever a vibration at Γ was unstable, alone or with a strain, whose stiffness was taken from the learned potential. So only distortions with this cell's period were tried. Each other phase has its own search and relaxations, in a cell and on a k-mesh of its own. The α-PbO₂-type and brookite cells had no test of their vibrations in DFT. HSE06's energies are for the r²SCAN+rVV10 structures, as PBEsol's on a fine k-mesh plus the hybrid's change from it on a coarse one.", "definitions": "A formula unit is that of the undoped host, TiO₂, with its share of any added or missing atoms. Energies have no zero-point or thermal part, and no surfaces. A cell's framework is the bonds of the cations on Ti's sites, up to 1.3 times each one's mean length. The cell counts as its phase while it keeps most of the ideal framework's bonds, gains few others, and keeps roughly its shape, so it may be tilted, distorted, or rebuilt around a dopant. Coordinations are Hoppe's effective ones.", "known_errors": ["Against measurements, where the first method is judged by marks that were set beforehand.", "The enthalpy from undoped rutile to anatase, brookite and α-PbO₂-type TiO₂, in r²SCAN+rVV10, PBEsol, the LDA and HSE06: 3 changes are off by 169%, 287%, 240% and 305% of their mean size (mark 50%); the sign is right in 0, 0, 0 and 0 of 3 (mark 100%). That misses.", "Every method here puts undoped anatase, brookite and α-PbO₂-type TiO₂ below rutile, though all three are measured to lie above it.", "In four cases, finer k-meshes moved these energies by up to 1.5 meV per formula unit (6% of that difference), and HSE06's by up to 4 meV (1% of that one).", "A doped cell is one arrangement, and not an average over them. So the arrangement, and the cell's shape, can decide the sign of a change, and of a trend with the share.", "The learned potential slightly favours polar forms. Of the first 135 cells that were searched again from another seed, two ended lower, by 1 and 4 meV per formula unit. "], "doubts": ["Some of these results are doubtful; see the notes after them."], "the anatase phase's energy over the rutile one's, in meV per formula unit": {"r²SCAN+rVV10": -15.2, "PBEsol": -77.2, "LDA": -41.7, "HSE06": -118.0, "methods_agree_on_the_sign": "yes"}, "the α-PbO₂-type phase's energy over the rutile one's, in meV per formula unit": {"r²SCAN+rVV10": -63.4, "PBEsol": -52.0, "LDA": -65.5, "HSE06": -40.9, "methods_agree_on_the_sign": "yes"}, "the brookite phase's energy over the rutile one's, in meV per formula unit": {"r²SCAN+rVV10": -49.3, "PBEsol": -66.5, "LDA": -60.2, "HSE06": -70.9, "methods_agree_on_the_sign": "yes"}, "changes": {"from": "rutile TiO₂, stress-free", "the anatase phase's energy over the rutile one's, in meV per formula unit": {"r²SCAN+rVV10": -10.9, "PBEsol": -14.4, "LDA": -7.1, "HSE06": -26.7, "methods_agree_on_the_sign": "yes"}, "the α-PbO₂-type phase's energy over the rutile one's, in meV per formula unit": {"r²SCAN+rVV10": -36.8, "PBEsol": -29.6, "LDA": -37.0, "HSE06": -34.7, "methods_agree_on_the_sign": "yes"}, "the brookite phase's energy over the rutile one's, in meV per formula unit": {"r²SCAN+rVV10": -33.6, "PBEsol": -25.2, "LDA": -28.8, "HSE06": -30.1, "methods_agree_on_the_sign": "yes"}}, "each_phase_in_r²SCAN+rVV10": {"rutile": {"space_group": "Cm", "a_b_c_A": [4.632, 4.632, 2.967], "volume_per_formula_unit_A3": 31.82, "mean_bond_A_and_coordination": {"Ti": [1.938, 5.5], "Sr": [2.382, 5.1]}, "framework's_bonds": {"ideal": 93, "lost": 0, "new": 2}, "largest_shift_from_an_ideal_site_A": 0.9, "HSE06_gap_eV": 3.6}, "anatase": {"space_group": "Pm", "a_b_c_A": [3.784, 3.757, 10.022], "volume_per_formula_unit_A3": 35.63, "mean_bond_A_and_coordination": {"Ti": [1.928, 5.5], "Sr": [2.407, 5.8]}, "framework's_bonds": {"ideal": 93, "lost": 1, "new": 0}, "largest_shift_from_an_ideal_site_A": 0.78, "HSE06_gap_eV": 3.52}, "α-PbO₂-type": {"space_group": "P1", "a_b_c_A": [4.559, 5.5, 4.941], "volume_per_formula_unit_A3": 30.98, "mean_bond_A_and_coordination": {"Ti": [1.932, 5.3], "Sr": [2.459, 6.3]}, "framework's_bonds": {"ideal": 93, "lost": 0, "new": 4}, "largest_shift_from_an_ideal_site_A": 0.67, "HSE06_gap_eV": 4.31}, "brookite": {"space_group": "P1", "a_b_c_A": [9.294, 5.448, 5.142], "volume_per_formula_unit_A3": 32.54, "mean_bond_A_and_coordination": {"Ti": [1.93, 5.4], "Sr": [2.458, 5.5]}, "framework's_bonds": {"ideal": 93, "lost": 1, "new": 4}, "largest_shift_from_an_ideal_site_A": 1.09, "HSE06_gap_eV": 4.11}}, "notes_on_the_results": {"doubts": ["The rutile cell is partly rebuilt, since its framework has 2 bonds that the ideal phase lacks.", "The α-PbO₂-type cell is partly rebuilt, since its framework has 4 bonds that the ideal phase lacks.", "The brookite cell is partly rebuilt, since its framework has 4 bonds that the ideal phase lacks."]}, "run_times": ["a search with the learned potential PET-MAD, 4 runs (47 atoms): 161 to 378 s each on 16 vCPUs (AMD EPYC, Intel Xeon).", "a search with the learned potential PET-MAD, 4 runs (47 atoms): 321 to 392 s each on 32 vCPUs (AMD EPYC, Intel Xeon).", "PBEsol relaxation in VASP, 13 runs (47 atoms): 115 to 1,247 s each on 32 vCPUs (AMD EPYC, Intel Xeon).", "PBEsol forces on displaced atoms in VASP, 20 runs (47 atoms): 1,056 to 2,560 s each on 32 vCPUs (AMD EPYC, Intel Xeon).", "r²SCAN+rVV10 relaxation in VASP, 6 runs (47 atoms): 482 to 1,608 s each on 32 vCPUs (AMD EPYC).", "PBEsol permittivity and Born charges by perturbation theory in VASP, 3 runs (47 atoms): 2,029 to 3,401 s each on 32 vCPUs (AMD EPYC, Intel Xeon).", "r²SCAN+rVV10 forces on displaced atoms in VASP, 13 runs (47 atoms): 795 to 1,911 s each on 32 vCPUs (AMD EPYC, Intel Xeon).", "r²SCAN+rVV10 relaxation under constant forces in VASP, 6 runs (47 atoms): 884 to 3,104 s each on 32 vCPUs (AMD EPYC, Intel Xeon).", "r²SCAN+rVV10 levels on a fine mesh in VASP (47 atoms): 1,259 s on 32 vCPUs (AMD EPYC).", "PBEsol relaxation under constant forces in VASP, 3 runs (47 atoms): 809 to 1,265 s each on 32 vCPUs (AMD EPYC).", "PBEsol levels on a fine mesh in VASP, 5 runs (47 atoms): 603 to 1,258 s each on 32 vCPUs (AMD EPYC, Intel Xeon).", "LDA relaxation in VASP, 4 runs (47 atoms): 156 to 1,258 s each on 32 vCPUs (AMD EPYC, Intel Xeon).", "LDA forces on displaced atoms in VASP, 8 runs (47 atoms): 268 to 2,413 s each on 32 vCPUs (AMD EPYC).", "LDA permittivity and Born charges by perturbation theory in VASP (47 atoms): 2,399 s on 32 vCPUs (AMD EPYC).", "LDA relaxation under constant forces in VASP, 2 runs (47 atoms): 1,002 to 1,191 s each on 32 vCPUs (AMD EPYC).", "LDA levels on a fine mesh in VASP (47 atoms): 488 s on 32 vCPUs (Intel Xeon).", "HSE06 single point in VASP, 4 runs (47 atoms): 1,091 to 1,998 s each on 32 vCPUs (AMD EPYC, Intel Xeon).", "dielectric-dependent hybrid single point in VASP (47 atoms): 2,083 s on 32 vCPUs (AMD EPYC)."]}